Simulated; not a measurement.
{"formula": "CaCuTeO5", "space_group": "C2/c", "property": "relaxed structure and formation energy", "method": {"name": "r²SCAN+U (U = 3 eV on Cu)", "program": "dft", "known_error": "On oxides, oxysalts and halides of mono- and divalent Cu in our tests, each left out of the fit of its elements' energies, it missed measured formation enthalpies by 0.02 eV per atom on average. Its competing phases and elements may have used any of our builds. Put on one zero, their energies agreed within 0.13 meV per atom in nine of ten, but about one magnetic run in fifty ended in another state."}, "notes": ["A learned potential took the relaxation's first steps, and DFT finished it. No distortion of lower symmetry was looked for, except any that an order of spins or orbitals brings, so the crystal may be unstable against one.", "The values with spin–orbit coupling rest on a further run, with no atom moved and the spins started along c. All the others leave it out.", "The hull is built from a list of measured and predicted phases of these elements, in the same method. Most of those were relaxed by a learned potential and then loosely by DFT, which in a few left the potential's cell as it was.", "The energies of the metals with a U, and of O₂, F₂ and Cl₂, each have a shift that is fitted to measured formation enthalpies.", "A label such as O1 counts that element's sites, in the structure's order.", "The formation energy is relative to fcc Ca, Cu's fitted energy, trigonal Te and O₂'s fitted energy.", "Our list of phases has no other structure of this formula, so none was compared.", "Its gap is called direct or indirect in the zone of the magnetic cell, which is twice as large as the crystal's primitive cell and folds its bands.", "In our tests on ten oxides and oxychlorides of divalent Cu, the gap in r²SCAN with a U missed measured ones by 0.4 eV on average, and was from 1.0 too narrow to 0.4 too wide.", "r²SCAN+U can choose the wrong magnetic order, or give one to a crystal that really has none."], "caution": "Some of these results are doubtful; see the notes after them.", "structure": {"cell": {"a": 6.231, "b": 9.341, "c": 7.368, "beta": 111.09}, "sites": [["Ca", "4e", 0, 0.3277, 0.25], ["Cu", "4e", 0, 0.6765, 0.25], ["Te", "4a", 0, 0, 0], ["O", "4e", 0, 0.0723, 0.25], ["O", "8f", 0.0751, 0.1949, 0.579], ["O", "8f", 0.1795, 0.467, 0.9307]], "relaxed_in": "r²SCAN+U (U = 3 eV on Cu)", "before_relaxation": {"source": "a calculated one from the Alexandria database", "space_group": "C2/c", "cell": {"a": 6.358, "b": 9.443, "c": 7.49, "beta": 111.77}, "sites": [["Ca", "4e", 0, 0.3268, 0.25], ["Cu", "4e", 0, 0.6769, 0.25], ["Te", "4a", 0, 0, 0], ["O", "4e", 0, 0.0734, 0.25], ["O", "8f", 0.0763, 0.1962, 0.5799], ["O", "8f", 0.1783, 0.4679, 0.9274]]}}, "values": {"formation_energy_eV_per_atom": -1.706, "energy_above_hull_meV_per_atom": 43, "band_gap_eV": 1.86, "gap_is_direct": false, "least_direct_gap_eV": 1.96, "density_g_per_cm3": 5.17, "volume_Å3_per_atom": 12.51, "magnetic_order": "antiferromagnetic", "kind_of_order_is_decided_in_this_method": true, "net_moment_μB_per_formula_unit": 0.0, "formation_energy_with_spin_orbit_eV_per_atom": -1.698, "band_gap_with_spin_orbit_eV": 1.86, "dimensions_of_bonding": 3, "is_polar": false, "nearest_neighbours_Å": {"Te–O": 1.9, "Cu–O": 1.92, "Ca–O": 2.37}, "neighbours": {"Ca": "9 O (7 at 2.37 to 2.61 and 2 at 3.22 Å) [4 more O at 3.86 to 3.91 Å]", "Cu": "4 O (2 at 1.92 and 2 at 1.94 Å) [CuO₄, with angles of 92, 101, 102 and 132°]", "Te": "6 O (2 at 1.90, 2 at 1.92 and 2 at 1.96 Å) [TeO₆ octahedron, angles 83 to 97°]", "O1": "2 Te at 1.96 Å (140° apart) and 1 Ca at 2.39 Å", "O2": "1 Cu at 1.92 Å, 1 Te at 1.92 Å (Cu–O–Te 135°) and 2 Ca at 2.50 and 2.61 Å", "O3": "1 Te at 1.90 Å, 1 Cu at 1.94 Å (Te–O–Cu 126°) and 2 Ca at 2.37 and 3.22 Å"}, "shortest_distances_of_other_pairs_Å": {"Ca–Cu": 3.26, "Ca–Te": 3.4}, "lowest_mixture_of_other_formulas": [{"formula": "CaTeO4", "space_group": "Pbcn", "share_of_atoms": 0.75, "formation_energy_eV_per_atom": -2.062, "structure_is_from": "the Materials Project"}, {"formula": "CuO", "space_group": "C2/c", "share_of_atoms": 0.25, "formation_energy_eV_per_atom": -0.813, "structure_is_from": "the Materials Project"}], "energy_above_that_mixture_meV_per_atom": 43}, "notes_on_the_results": {"notes": ["Through its 9 O, Ca shares edges with 4 Ca, 3 Cu and 4 Te, and corners with 2 Cu and 2 Te. Through its 4 O, Cu shares edges with 3 Ca, and corners with 2 Ca and 4 Te. Through its 6 O, Te shares edges with 4 Ca, and corners with 2 Ca, 4 Cu and 2 Te (Te–O–Te 140°).", "Occupations of the d shells' natural orbitals, out of 1 for each spin, with U = 3 eV on Cu: Cu, majority 1.00, 0.99 × 4 and minority 1.00, 0.99 × 3, 0.30.", "The electrons with a U may settle in several states, and this is the lowest that a search found in this cell."]}, "run_times": {"relaxation_and_ground_state": ["The learned potential PET-MAD, first guess at the structure, which DFT may not use (16 atoms): 13 s on 4 vCPUs (AMD EPYC).", "r²SCAN+U single point, 10 runs: from 9 s (16 atoms, 45 k-points, light settings) to 22 s (16 atoms, 45 k-points, spin-polarised, light settings) on 4 vCPUs (AMD EPYC), summing to 2.6 min.", "r²SCAN+U single point, 10 runs (spin-polarised): from 10 s (32 atoms, 24 k-points, light settings) to 32 s (32 atoms, 96 k-points) on 16 vCPUs (AMD EPYC), summing to 2.4 min.", "r²SCAN+U search for the lowest filling of the orbitals, 2 runs (spin-polarised, light settings): 16 s (16 atoms, 18 k-points) and 34 s (32 atoms, 8 k-points) on 4 vCPUs (AMD EPYC).", "r²SCAN+U relaxation (16 atoms, 45 k-points, spin-polarised, 7 steps): 17 s on 16 vCPUs (AMD EPYC).", "r²SCAN+U single point with band energies, 3 runs (32 atoms, spin-polarised): from 17 s (20 k-points, bands at 13 k-points) to 73 s (96 k-points, bands at 88 k-points) on 16 vCPUs (AMD EPYC), summing to 2.2 min.", "r²SCAN+U+SOC single point with band energies (32 atoms, 20 k-points, bands at 13 k-points): 51 s on 16 vCPUs (AMD EPYC).", "Together these used 1.8 vCPU-hours."]}}